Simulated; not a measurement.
{"material": "amorphous SiO₂/largely crystalline HfO₂ with an oxide layer of Tl", "family": "dipole layers between amorphous silica and largely crystalline hafnia", "design": {"dopant": "Tl", "codopant": null, "share": 50}, "added_cations_1e14_per_cm2": {"Tl": 7.26}, "method": "Learned potentials made this structure. NEP89 quenched the two films, and PET-MAD relaxed them, and then, with every mass set to 25 u, melted the middle of the stack at 5000 K, held it at 3200 K for 4.5 ps, cooled it to 1400 K in 9 ps and then to 100 K, and relaxed it. r²SCAN at 500 eV (PAW, Γ point, dipole correction) then relaxed it for up to 12 steps, towards 0.12 eV/Å. Atoms tagged 0 stayed where the potentials put them, and those tagged 2 moved as one body. The undoped stacks' and crystalline oxides' values were calculated beforehand in the DFT code, with the same PAW files. A threshold shift is the vacuum step of a blank, which is the same stack with a layer of HfO₂, less this stack's.", "check_against_measurements": "This method missed its check: for six elements, differences between mean shifts were 0.32 V off, where 0.25 was allowed and predicting no change gives 0.44. That supports a large change's direction, and not its size. The other quantities are unchecked. No measured shift was compared for Tl.", "limits": "There is no silicon channel, gate metal or fixed charge, and the layer was put at the interface by hand. The potentials have no explicit long-range electrostatics. PET-MAD's energies favour large dipoles more than r²SCAN's do, so it probably exaggerates differences between layers. The slab's free faces can set its gap. The melt's height is fixed by an assumed volume for each oxide, which the added thickness mostly repeats.", "note": "This is one small glass. Its step scatters from glass to glass by 0.6 to 1.2 V, depending on the layer, so only the mean of many is a prediction. A state's shares are as the DFT code divides it among the atoms, and another division would give other shares.", "zero_of_the_shifts": "The blank only adds HfO₂ to HfO₂, which should shift nothing, yet its vacuum step lies 0.26 ± 0.05 V from that of the stack with no layer, for an unknown cause. So the zero of these shifts is unsure by about that much, and those from the blank were mostly more negative than the measured ones.", "threshold_shift_of_all_cells_V": {"mean": -1.111, "standard_error": 0.082, "cells": 122, "mean_from_the_stack_with_no_layer": -0.859}, "r2SCAN": {"vacuum_step_hafnia_less_silica_eV": -1.575, "slab_gap_eV": 3.185, "highest_filled_state_shares": {"Si": 0.02, "O": 0.59, "Hf": 0.02, "Tl": 0.37}, "lowest_empty_state_shares": {"Si": 0.0, "O": 0.26, "Hf": 0.04, "Tl": 0.69}, "threshold_shift_V": 0.067, "largest_force_left_eV_per_angstrom": 0.216, "dopants": {"Tl": {"effective_coordination_number": 2.66, "oxygen_bond_angstrom": 2.539, "share_of_its_oxygens_on_Si": 0.33, "share_of_its_oxygens_on_Hf": 0.67}}, "Si_O_Si_bridges": 46, "oxygens_on_one_Si": 4, "O_O_bonds": 0}, "structure_from_the_learned_potentials": {"cell_angstrom": [10.5, 10.5, 29.0], "elements": "Si O O O O O O Si O Si O O Si O Si Si O O O O O O O Si O Si Si Si O Si O O Si O Si O O O Si Si O O O O O O Si Si O O O O O O Si Si O O O O O Si Si O O O O Si O Si O Si O Hf Hf O Hf Hf Hf O O Hf Hf O O Hf Hf O Hf O O O O O O O Hf O Hf Hf O O O Hf O O O O O O Hf O O Hf O O O Hf O O O Hf O O O Hf O Hf O O O O O O O Hf Hf O Hf Hf O O O O Tl Tl O Tl O Tl Tl Tl O Tl O Tl", "tags": "000101010101000101100110101010011100000101101001111000110010110010111110122221212221221211212122211112212211221111111222222112211121212112212111111111111111", "positions_angstrom": [[4.192, 7.309, 6.18], [10.113, 2.678, 6.856], [5.676, 0.878, 5.058], [3.981, 4.613, 12.163], [7.445, 2.252, 6.563], [4.184, 7.481, 12.112], [2.158, 2.069, 6.334], [4.336, 9.006, 11.413], [2.629, 6.923, 5.952], [2.149, 0.738, 11.873], [1.363, 6.406, 8.28], [2.456, 6.17, 10.682], [7.486, 5.762, 8.514], [6.693, 7.176, 8.401], [5.198, 10.013, 5.877], [8.386, 0.317, 9.792], [8.448, 8.192, 6.313], [7.559, 5.122, 9.959], [8.436, 6.964, 11.617], [10.499, 6.681, 5.913], [5.989, 3.708, 5.19], [3.51, 3.078, 10.198], [0.255, 7.519, 10.405], [3.377, 1.341, 7.13], [10.113, 8.646, 12.733], [1.363, 6.176, 6.652], [9.954, 10.263, 12.604], [5.959, 2.256, 5.94], [2.953, 9.877, 11.431], [1.162, 3.162, 7.016], [6.44, 9.789, 6.898], [8.816, 4.336, 12.061], [1.082, 6.224, 9.846], [9.458, 0.066, 11.045], [8.837, 1.728, 7.16], [5.156, 6.067, 5.82], [8.263, 9.516, 8.716], [6.666, 4.734, 7.56], [5.213, 7.354, 9.018], [10.439, 4.589, 11.908], [4.788, 8.552, 5.274], [5.498, 2.339, 11.698], [4.895, 6.069, 9.97], [4.737, 2.256, 7.04], [7.046, 0.597, 10.67], [1.644, 3.34, 8.571], [6.424, 5.077, 5.966], [6.232, 0.893, 12.065], [6.793, 1.164, 13.52], [3.146, 1.897, 12.542], [0.763, 3.426, 12.524], [8.926, 6.031, 7.831], [8.643, 1.626, 8.768], [3.774, 10.405, 6.546], [4.054, 3.029, 11.702], [7.747, 5.453, 11.522], [4.245, 7.67, 7.777], [7.83, 5.786, 5.465], [4.98, 8.675, 9.966], [1.404, 4.589, 6.329], [0.163, 6.073, 12.644], [10.014, 7.34, 11.84], [8.938, 6.659, 6.32], [8.978, 0.225, 6.548], [0.964, 0.354, 12.875], [2.813, 1.052, 8.627], [0.216, 4.922, 10.313], [2.299, 2.26, 9.539], [1.433, 1.466, 10.623], [3.932, 6.027, 11.292], [6.466, 5.479, 12.444], [8.029, 9.513, 7.106], [2.245, 0.11, 17.706], [9.611, 1.558, 23.516], [4.363, 9.392, 22.415], [0.865, 7.953, 23.939], [6.112, 1.556, 23.516], [9.784, 5.594, 19.7], [9.611, 6.808, 23.514], [7.926, 9.567, 20.176], [2.613, 8.275, 22.122], [7.861, 9.394, 22.418], [2.613, 6.804, 23.512], [6.051, 9.812, 18.269], [0.859, 5.512, 23.881], [0.862, 4.141, 22.413], [9.506, 0.407, 19.811], [7.857, 5.514, 23.888], [2.687, 3.483, 19.472], [1.629, 1.755, 19.672], [7.863, 2.707, 23.942], [9.859, 2.03, 18.671], [6.113, 3.027, 22.126], [4.278, 1.558, 19.379], [7.864, 7.956, 23.942], [4.362, 7.953, 23.94], [7.861, 4.144, 22.416], [9.178, 7.08, 18.396], [8.823, 0.338, 15.886], [6.003, 5.369, 19.716], [6.5, 7.082, 18.596], [2.612, 3.024, 22.121], [4.36, 2.704, 23.94], [5.936, 0.58, 19.848], [7.857, 0.265, 23.89], [9.6, 0.305, 21.931], [0.548, 7.018, 20.209], [7.818, 9.064, 16.235], [0.865, 2.703, 23.94], [2.608, 0.3, 21.93], [2.592, 10.47, 19.719], [4.528, 6.808, 20.091], [7.598, 1.696, 19.704], [2.428, 6.63, 20.064], [4.449, 9.622, 20.326], [0.117, 1.187, 15.926], [2.444, 3.069, 17.52], [0.863, 9.391, 22.414], [9.611, 8.279, 22.127], [6.108, 0.304, 21.93], [0.859, 0.262, 23.883], [4.362, 4.142, 22.413], [2.609, 5.55, 21.929], [2.694, 8.388, 19.047], [7.81, 1.894, 16.628], [6.112, 6.805, 23.515], [6.106, 5.553, 21.928], [7.953, 8.597, 18.2], [0.958, 4.352, 20.278], [6.259, 4.09, 18.148], [4.363, 0.262, 23.886], [2.678, 5.406, 18.568], [6.113, 8.278, 22.127], [4.419, 4.157, 20.326], [9.6, 5.554, 21.929], [4.762, 8.22, 18.646], [8.07, 3.094, 18.257], [9.612, 3.029, 22.127], [2.612, 1.555, 23.513], [1.05, 1.683, 17.577], [4.362, 5.511, 23.885], [9.11, 0.158, 13.9], [7.911, 4.626, 20.203], [0.725, 9.851, 20.299], [6.6, 7.4, 13.725], [1.707, 3.071, 14.491], [9.472, 4.493, 17.958], [7.213, 3.375, 14.207], [9.406, 10.081, 17.949], [1.621, 8.449, 16.794], [3.899, 5.528, 16.364], [5.316, 9.749, 15.435], [4.211, 7.857, 16.797], [9.459, 6.043, 16.106], [5.345, 9.976, 12.239], [4.792, 2.236, 16.826]]}, "structure_after_r2SCAN": {"cell_angstrom": [10.5, 10.5, 29.0], "elements": "Si O O O O O O Si O Si O O Si O Si Si O O O O O O O Si O Si Si Si O Si O O Si O Si O O O Si Si O O O O O O Si Si O O O O O O Si Si O O O O O Si Si O O O O Si O Si O Si O Hf Hf O Hf Hf Hf O O Hf Hf O O Hf Hf O Hf O O O O O O O Hf O Hf Hf O O O Hf O O O O O O Hf O O Hf O O O Hf O O O Hf O O O Hf O Hf O O O O O O O Hf Hf O Hf Hf O O O O Tl Tl O Tl O Tl Tl Tl O Tl O Tl", "tags": "000101010101000101100110101010011100000101101001111000110010110010111110122221212221221211212122211112212211221111111222222112211121212112212111111111111111", "positions_angstrom": [[4.192, 7.309, 6.18], [10.113, 2.678, 6.856], [5.676, 0.878, 5.058], [3.956, 4.639, 12.134], [7.445, 2.252, 6.563], [4.22, 7.517, 12.107], [2.158, 2.069, 6.334], [4.396, 9.035, 11.394], [2.629, 6.923, 5.952], [2.209, 0.756, 11.838], [1.363, 6.406, 8.28], [2.469, 6.297, 10.69], [7.486, 5.762, 8.514], [6.693, 7.176, 8.401], [5.198, 10.013, 5.877], [8.362, 0.33, 9.764], [8.448, 8.192, 6.313], [7.529, 5.089, 9.942], [8.379, 6.958, 11.538], [10.499, 6.681, 5.913], [5.989, 3.708, 5.19], [3.556, 3.057, 10.19], [0.226, 7.569, 10.413], [3.377, 1.341, 7.13], [9.84, 8.728, 12.718], [1.363, 6.176, 6.652], [9.973, 10.352, 12.59], [5.959, 2.256, 5.94], [3.06, 9.957, 11.308], [1.162, 3.162, 7.016], [6.44, 9.789, 6.898], [8.843, 4.358, 11.991], [1.092, 6.289, 9.859], [9.392, 0.185, 11.069], [8.837, 1.728, 7.16], [5.156, 6.067, 5.82], [8.263, 9.516, 8.716], [6.666, 4.734, 7.56], [5.213, 7.354, 9.018], [10.456, 4.658, 11.949], [4.788, 8.552, 5.274], [5.515, 2.342, 11.753], [4.889, 6.071, 9.964], [4.737, 2.256, 7.04], [6.944, 0.588, 10.494], [1.644, 3.34, 8.571], [6.424, 5.077, 5.966], [6.274, 0.883, 11.949], [7.142, 1.064, 13.246], [3.144, 1.937, 12.548], [0.706, 3.52, 12.71], [8.926, 6.031, 7.831], [8.643, 1.626, 8.768], [3.774, 10.405, 6.546], [4.078, 3.041, 11.706], [7.72, 5.436, 11.496], [4.245, 7.67, 7.777], [7.83, 5.786, 5.465], [5.041, 8.677, 9.959], [1.404, 4.589, 6.329], [0.101, 6.17, 12.656], [9.922, 7.407, 11.821], [8.938, 6.659, 6.32], [8.978, 0.225, 6.548], [1.066, 0.152, 12.747], [2.813, 1.052, 8.627], [0.307, 4.953, 10.367], [2.32, 2.276, 9.533], [1.443, 1.538, 10.645], [3.937, 6.07, 11.29], [6.474, 5.445, 12.462], [8.029, 9.513, 7.106], [3.356, 0.24, 17.623], [10.777, 1.744, 23.445], [5.529, 9.577, 22.344], [2.03, 8.138, 23.868], [7.278, 1.742, 23.446], [10.962, 5.753, 19.63], [10.777, 6.993, 23.444], [9.111, 9.759, 20.14], [3.779, 8.461, 22.052], [9.027, 9.58, 22.347], [3.778, 6.99, 23.441], [7.226, 9.989, 18.244], [2.025, 5.698, 23.811], [2.028, 4.327, 22.342], [10.684, 0.619, 19.764], [9.023, 5.7, 23.818], [3.84, 3.612, 19.378], [2.745, 1.903, 19.559], [9.029, 2.892, 23.871], [11.0, 2.199, 18.558], [7.278, 3.213, 22.056], [5.405, 1.759, 19.321], [9.029, 8.142, 23.872], [5.527, 8.139, 23.87], [9.026, 4.33, 22.345], [10.318, 7.244, 18.378], [9.898, 0.514, 15.958], [7.149, 5.553, 19.651], [7.665, 7.246, 18.512], [3.778, 3.21, 22.05], [5.526, 2.889, 23.87], [7.068, 0.776, 19.788], [9.023, 0.451, 23.82], [10.766, 0.491, 21.86], [1.737, 7.165, 20.132], [8.992, 9.182, 16.254], [2.03, 2.889, 23.869], [3.774, 0.486, 21.859], [3.732, 10.626, 19.634], [5.701, 6.995, 20.014], [8.761, 1.869, 19.698], [3.615, 6.789, 19.993], [5.606, 9.811, 20.255], [1.204, 1.339, 15.785], [3.543, 3.209, 17.41], [2.029, 9.577, 22.343], [10.777, 8.465, 22.056], [7.273, 0.49, 21.86], [2.025, 0.448, 23.813], [5.528, 4.328, 22.343], [3.775, 5.736, 21.858], [3.863, 8.549, 18.981], [8.864, 2.031, 16.681], [7.278, 6.99, 23.444], [7.272, 5.739, 21.858], [9.121, 8.776, 18.218], [2.123, 4.493, 20.207], [7.411, 4.283, 18.082], [5.528, 0.447, 23.815], [3.842, 5.545, 18.497], [7.279, 8.463, 22.056], [5.56, 4.349, 20.255], [10.766, 5.74, 21.859], [5.928, 8.394, 18.546], [9.214, 3.28, 18.262], [10.778, 3.214, 22.056], [3.778, 1.741, 23.443], [2.178, 1.81, 17.452], [5.528, 5.696, 23.814], [9.471, 0.477, 13.992], [9.068, 4.783, 20.136], [1.889, 10.016, 20.242], [6.631, 7.412, 13.675], [2.012, 3.74, 14.536], [10.598, 4.669, 17.899], [7.899, 3.115, 14.051], [10.601, 10.239, 17.932], [2.666, 8.535, 16.804], [4.802, 5.707, 16.262], [6.506, 10.071, 15.425], [5.368, 7.988, 16.725], [9.751, 6.198, 16.12], [5.393, 9.992, 12.243], [5.955, 2.534, 16.754]]}, "run_times": ["melt and quench of 2 cells with the learned potential PET-MAD, 64 runs (156 atoms): 1,839 to 5,260 s each on 4 vCPUs (AMD EPYC, Intel Xeon).", "r²SCAN relaxation, 122 runs (156 atoms): 89 to 1,435 s each on 16 vCPUs (AMD EPYC, Intel Xeon).", "HSE06 single point, 4 runs (156 atoms): 441 to 870 s each on 16 vCPUs (AMD EPYC, Intel Xeon)."]}